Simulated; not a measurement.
{"formula": "GaAl3As4", "space_group": "P-43m", "property": "point defect", "of": {"defect": "interstitial As"}, "method": {"name": "HSE06 supercell at one k-point, with the atoms held where r²SCAN left them after a search in PBEsol, and corrected for its size", "program": "VASP 6.6.1, with our DFT code for the band gap and the permittivities, and pydefect 0.10.1 for the correction", "known_error": "This sort of defect wasn't checked systematically, but donors' levels deeper than 0.1 eV were 0.3 eV from measured ones on average, and anion vacancies' 0.5 eV."}, "notes": ["Only its likeliest places were calculated, so a lower one may have been missed. Only the nearest neighbours are listed, so longer bonds may be left out.", "The remaining notes are on the crystal's structure and ground state.", "The gap in r²SCAN is typically 20 to 30% too narrow, by our tests."], "structure": {"cell": {"a": 5.677}, "sites": [["Ga", "1a", 0, 0, 0], ["Al", "3c", 0, 0.5, 0.5], ["As", "4e", 0.2504, 0.2504, 0.2504]], "relaxed_in": "r²SCAN", "starting_structure": "an ordered model of a disordered alloy, made by putting other elements into a structure from the Materials Project or the Crystallography Open Database and relaxing it with the learned potential PET-OMat"}, "values": {"host_band_gap_eV": 1.9, "stable_charges": [1, -1], "transition_levels": [{"charges": "+1/-1", "above_valence_band_eV": 1.15, "below_conduction_band_eV": 0.75}]}, "ground_state": {"method": "r²SCAN", "program": "our DFT code", "energy_above_hull_meV_per_atom": 3, "magnetic_order": "none"}, "notes_on_the_results": {"notes": ["Charges from +3 to −3 were calculated, in a supercell of 48 atoms whose images lie 9.8 Å apart. There, at one mean-value k-point, away from Γ, VASP relaxed 25 defect structures with PBEsol, and then, with r²SCAN, the best at each charge that the defect held. A relaxation stops, often at its first step in the second functional, once it is predicted to gain under 4 meV more in the first or 8 meV in the second, and that gain is counted. One that runs out of steps may have up to 50 meV left. The size correction (after Kumagai and Oba) uses a static permittivity of 11.0.", "VASP then ran HSE06 on five of the defect's structures and on the perfect cell, with the atoms held. Those are the states that were stable in r²SCAN or might become so, and the hybrid hasn't tested any other charge. The valence-band top is the perfect cell's highest level, moved by r²SCAN's step from its k-point to the true top, and the gap of 1.9 eV is HSE06's by our DFT code.", "As the Fermi level rises through the gap, the defect's charge goes from +1 to −1. (+1/−1) lies 1.15 eV above the valence-band top and 0.75 eV below the conduction-band bottom. It takes more than one electron at once (negative U), and there the charge 0 lies 0.13 eV higher.", "Counting from the valence-band top, the study from r²SCAN's energies, in the same gap, has (+1/−1) at 1.08 eV.", "At a charge of −1, it has 1 Ga at 2.33 Å, 1 As at 2.46 Å and 2 Al at 2.53 Å, and one As atom has moved 1.3 Å away from it. At a charge of +1, it has 1 Ga at 2.31 Å and 2 As at 2.44 Å, and one Ga atom has moved 1.0 Å away from it."]}, "run_times": {"this_property": ["Our DFT code, r²SCAN single point (8 atoms, 54 k-points): 6 s on 4 vCPUs (AMD EPYC).", "Our DFT code, HSE06 single point with band energies (8 atoms, 54 k-points, bands at 1 k-point): 14 s on 16 vCPUs (AMD EPYC).", "Our DFT code, r²SCAN single point with band energies (8 atoms, 5×5×5 k-mesh, bands at 4 k-points): 4 s on 4 vCPUs (AMD EPYC).", "Our DFT code, r²SCAN DFPT Γ-point phonons, permittivity and Born charges with their ground state (8 atoms, 5×5×5 k-mesh, 5×5×5 k-mesh for the density and further k-points of its own for the field's response): 24 s on 16 vCPUs (AMD EPYC).", "pydefect, finite-size charge corrections, 33 runs: 2 to 3 s each on 4 vCPUs (AMD EPYC), summing to 74 s.", "Its runs, timed or not, include those on the perfect crystal, and the semilocal search for the defect's structures."]}}